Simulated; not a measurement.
{"formula": "Hf5AgSn3", "space_group": "P6_3/mcm", "property": "Bader charges", "method": {"name": "r²SCAN, with Bader's analysis of the density", "program": "our DFT code", "known_error": "In our tests on over 100 crystals, our DFT code's and VASP's mean charges of an element differed by 0.01 e in the median, and by about 0.3 e at most, in perchlorates, where our DFT code's match a calculation with all the electrons."}, "notes": ["Sites are numbered by element in the order of the structure's list, and are given only where an element's atoms differ by 0.05 e or more.", "A Bader charge is not an oxidation state: in a salt it's usually smaller, and in an alloy it also counts how the atoms share the space.", "Our own script averages the atoms' charges, and gives any maximum of the density on a bond between two like atoms of a non-metal or metalloid to those atoms.", "Electrons between the atoms, as in an electride, count as an atom's unless the density has a maximum there.", "The values leave out spin–orbit coupling."], "values": {"mean_charges_e": {"Hf": 1.1, "Ag": -0.98, "Sn": -1.51}, "charges_of_unlike_sites_e": {"Hf1": 0.88, "Hf2": 1.25}, "mean_basin_volumes_Å3": {"Hf": 16.9, "Ag": 21.2, "Sn": 27.8}}, "structure": {"cell": {"a": 8.632, "c": 5.859}, "sites": [["Hf", "4d", "1/3", "2/3", 0], ["Hf", "6g", 0.2846, 0, 0.25], ["Ag", "2b", 0, 0, 0], ["Sn", "6g", 0.6225, 0, 0.25]], "relaxed_in": "r²SCAN", "starting_structure": "a calculated one from the Materials Cloud three-dimensional crystals database, as copied in the data set Massive Atomic Diversity"}, "ground_state": {"method": "r²SCAN", "program": "our DFT code", "energy_above_hull_meV_per_atom": 28, "magnetic_order": "none"}, "run_times": {"this_property": ["Our DFT code, r²SCAN single point with Bader charges (18 atoms, 324 k-points): 32 s on 16 vCPUs (AMD EPYC)."]}}